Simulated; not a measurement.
{"formula": "TiBi", "space_group": "P4/nmm", "property": "relaxed structure and formation energy", "method": {"name": "r²SCAN+rVV10", "program": "dft", "known_error": "On layered crystals in our tests, it missed measured formation enthalpies by 0.08 eV per atom and volumes by 1.9% on average. Its competing phases and elements may have used any of our builds. Put on one zero, their energies agreed within 0.13 meV per atom in nine of ten, but about one magnetic run in fifty ended in another state."}, "notes": ["The values with spin–orbit coupling rest on a further run, with no atom moved. All the others leave it out. In our tests on four compounds of Pb, formation energies lay 0.12 eV per atom below measured enthalpies on average without the coupling, and 0.03 below with it.", "The hull is built from a list of measured and predicted phases of these elements, in the same method. Most of those were relaxed by a learned potential and then loosely by DFT, which in a few left the potential's cell as it was.", "In our tests the cohesive energies of 22 transition metals missed by 0.4 eV per atom on average, and a compound carries its elements' errors in proportion.", "Without spin–orbit coupling, which lowers free atoms of Tl, Pb, Bi and Po, the cohesive energy is too high.", "The states at the Fermi level are averaged over about 0.1 eV."], "structure": {"origin_choice": 2, "cell": {"a": 3.527, "c": 7.797}, "sites": [["Ti", "2c", 0.25, 0.25, 0.0919], ["Bi", "2c", 0.25, 0.25, 0.7103]], "relaxed_in": "r²SCAN+rVV10", "before_relaxation": {"source": "a calculated one from the Open Quantum Materials Database", "space_group": "P4/nmm", "origin_choice": 2, "cell": {"a": 3.603, "c": 7.11}, "sites": [["Ti", "2c", 0.25, 0.25, 0.1043], ["Bi", "2c", 0.25, 0.25, 0.6938]]}}, "values": {"formation_energy_eV_per_atom": -0.225, "energy_above_hull_meV_per_atom": 37, "cohesive_energy_eV_per_atom": 3.96, "band_gap_eV": 0.0, "states_at_fermi_level_per_eV_per_atom": 0.67, "unenhanced_sommerfeld_coefficient_mJ_per_K2_per_mol_of_atoms": 1.59, "density_g_per_cm3": 8.8, "volume_Å3_per_atom": 24.24, "magnetic_order": "none", "formation_energy_with_spin_orbit_eV_per_atom": -0.204, "band_gap_with_spin_orbit_eV": 0.0, "states_at_fermi_level_with_spin_orbit_per_eV_per_atom": 0.72, "dimensions_of_bonding": 2, "is_polar": false, "nearest_neighbours_Å": {"Ti–Ti": 2.88, "Ti–Bi": 2.93}, "neighbours": {"Ti": "4 Ti at 2.88 Å and 5 Bi (4 at 2.93 and 1 at 2.98 Å)", "Bi": "5 Ti (4 at 2.93 and 1 at 2.98 Å)"}, "shortest_distances_of_other_pairs_Å": {"Bi–Bi": 3.53}, "lowest_mixture_of_other_formulas": [{"formula": "Ti8Bi9", "space_group": "P4/nmm", "share_of_atoms": 0.654, "formation_energy_eV_per_atom": -0.258, "structure_is_from": "the Materials Project"}, {"formula": "Ti5Bi4", "space_group": "I4/m", "share_of_atoms": 0.346, "formation_energy_eV_per_atom": -0.269, "structure_is_from": "Alexandria"}], "energy_above_that_mixture_meV_per_atom": 37}, "notes_on_the_results": {"notes": ["DFT reaches this structure both by itself and after a learned potential has taken the relaxation's first steps. No distortion of lower symmetry was looked for, except any that an order of spins or orbitals brings, so the crystal may be unstable against one.", "The strongest bonds, judged by their lengths, form layers, and the shortest contact between those is Bi–Bi at 4.12 Å.", "The formation energy is relative to ω-Ti (lower in r²SCAN+rVV10 than its usual form) and rhombohedral Bi.", "Another structure of this formula, one built by analogy with a form of TiSb, in space group P6_3/mmc, lies 8 meV per atom below the crystal. That structure has a formation energy of −0.233 eV per atom and 23.5 Å³ per atom, and is listed with 4 atoms in its primitive cell. On its own mesh of k-points, that structure's gap is zero in r²SCAN+rVV10 (a full calculation may find another magnetic order, and a gap that differs by about 1 eV).", "No lower state came from starting with parallel or opposed spins."]}, "run_times": {"relaxation_and_ground_state": ["The learned potential PET-MAD, first guess at the structure, which DFT may not use (4 atoms): 12 s on 4 vCPUs (AMD EPYC).", "r²SCAN+rVV10 single point, 13 runs: from 3 s (4 atoms, 294 k-points, light settings) to 23 s (8 atoms, 150 k-points, spin-polarised, light settings) on 4 vCPUs, summing to 1.9 min.", "r²SCAN+rVV10 single point (8 atoms, 192 k-points, spin-polarised, light settings): 5 s on 16 vCPUs (Intel Xeon 6975P-C).", "r²SCAN+rVV10 relaxation, 4 runs (4 atoms): from 3 s (144 k-points, 3 steps) to 13 s (384 k-points, 7 steps) on 4 vCPUs, summing to 34 s.", "r²SCAN+rVV10 relaxation (4 atoms, 2,250 k-points, 7 steps): 11 s on 16 vCPUs (Intel Xeon 6975P-C).", "r²SCAN+rVV10 single point with band energies (4 atoms, 486 k-points, bands at 214 k-points): 11 s on 4 vCPUs (Intel Xeon 6975P-C).", "r²SCAN+rVV10 single point with density of states (4 atoms, 1,600 k-points): 8 s on 4 vCPUs (AMD EPYC 9R45).", "r²SCAN+rVV10+SOC single point with density of states (4 atoms, 1,600 k-points): 23 s on 16 vCPUs (Intel Xeon).", "Together these used 22 vCPU-minutes."]}}